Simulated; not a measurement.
{"formula": "Hf3PdSb7", "space_group": "Pnma", "property": "orbital make-up of the electronic states", "method": {"name": "r²SCAN, with Löwdin's projections of the states", "program": "our DFT code", "known_error": "In our tests on 61 crystals, our DFT code and VASP agreed within 0.05 eV on a centre and 1 point on a share nine times in ten, but another choice of orbitals often changes a share by 10 to 60% of itself, and typically moves a centre by 0.1 eV, or by 0.3 for an early metal's d and 0.7 for a metal's p."}, "notes": ["Our DFT code projects the states on free atoms' orbitals, made orthogonal by Löwdin's method, and our own script averages over energy, so counts and shares are approximate.", "A shell's centre is the mean energy of the middle 80% of its filled states, over all its element's atoms, and its marks are the means around their 10% and 90% points. Its count includes its share of the bonds, so a formally empty shell has one too.", "Energies are from the Fermi level, and states are counted down to −12 eV, or −17 for Hf 5d, Sb 5s and Sb 5p. A shell may have gaps between its marks, so its centre is a mean and needn't be a level. Weight in a distant band can pull a mark far out, and the centre too.", "Densities of states are of both spins, and are converged to about 5%, except beside narrow peaks and in dips. Those at the Fermi level are averaged over about 0.1 eV, so beside a steep edge they take in its tail.", "The rest of the states lies in shells that aren't named, such as most elements' outer s, or in no orbital, as between the atoms. Most metals' empty p shells aren't projected on, so their neighbours' counts and shares take in part of that weight.", "These states are calculated without spin–orbit coupling, which would split Hf 5d and Sb 5p."], "structure": {"cell": {"a": 17.554, "b": 3.966, "c": 14.652}, "sites": [["Hf", "4c", 0.1073, 0.25, 0.0868], ["Hf", "4c", 0.1303, 0.25, 0.5324], ["Hf", "4c", 0.1516, 0.25, 0.8113], ["Pd", "4c", 0.0645, 0.25, 0.3101], ["Sb", "4c", 0.2172, 0.25, 0.3202], ["Sb", "4c", 0.252, 0.25, 0.9801], ["Sb", "4c", 0.2725, 0.25, 0.6479], ["Sb", "4c", 0.4059, 0.25, 0.1765], ["Sb", "4c", 0.4283, 0.25, 0.4401], ["Sb", "4c", 0.4634, 0.25, 0.929], ["Sb", "4c", 0.4795, 0.25, 0.6951]], "relaxed_in": "r²SCAN", "starting_structure": "a calculated one from the Materials Project"}, "values": {"filled_shells": {"Hf 5d": {"electrons_per_atom": 3.2, "centre_eV": -2.64, "lower_mark_eV": -8.0, "upper_mark_eV": -0.6}, "Pd 4d": {"electrons_per_atom": 9.3, "centre_eV": -3.86, "lower_mark_eV": -5.4, "upper_mark_eV": -2.3}, "Sb 5s": {"electrons_per_atom": 1.6, "centre_eV": -9.59, "lower_mark_eV": -11.7, "upper_mark_eV": -4.8}, "Sb 5p": {"electrons_per_atom": 3.4, "centre_eV": -3.3, "lower_mark_eV": -6.9, "upper_mark_eV": -1.0}}, "states_at_the_fermi_level_per_eV_per_atom": 0.29, "mean_states_per_eV_per_atom_in_ranges_from_the_fermi_level": {"−1.5 to 0 eV": 0.5, "−0.3 to 0 eV": 0.31, "0 to 0.3 eV": 0.23, "0 to 1.5 eV": 0.38}, "shares_at_the_fermi_level_percent": {"Sb 5p": 44, "Hf 5d": 41, "Sb 5s": 5, "Pd 4d": 4, "the rest": 6}, "states_at_the_fermi_level_per_eV_per_atom_of_its_element": {"Hf 5d": 0.44, "Pd 4d": 0.12, "Sb 5s": 0.022, "Sb 5p": 0.2}}, "ground_state": {"method": "r²SCAN", "program": "our DFT code", "energy_above_hull_meV_per_atom": 5, "magnetic_order": "none"}, "notes_on_the_results": {"notes": ["Within 1.5 eV of the Fermi level the density of states, per eV and atom and averaged over about 0.1 eV, is highest (0.80) at the lower end of that range. Within 1.5 eV of the Fermi level it is lowest (0.19) at +0.30 eV."]}, "run_times": {"this_property": ["Our DFT code, r²SCAN single point with density of states (44 atoms, 81 k-points, 340-point k-mesh for the density of states): 14 min on 16 vCPUs (Intel Xeon)."]}}